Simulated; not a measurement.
{"formula": "KLi2Cu3As2", "space_group": "R-3m", "property": "refractive index and optical absorption", "method": {"name": "r²SCAN by independent particles, moved to HSE06's gap, without excitons, local fields, phonons or spin–orbit coupling", "program": "dft", "known_error": "In our tests on 54 crystals with direct gaps over 1.2 eV, it missed the refractive index measured below the gap by 3% on average, while Abbe numbers were about a quarter too high, and absorption near the edge was often only half the measured."}, "notes": ["The onsets share the error of HSE06's gap. In our tests on 80 compounds of Cu or Ag, HSE06 missed the measured gap by 0.35 eV on average, and was usually too narrow.", "Coordinates of k are in the reciprocal axes of the conventional cell."], "caution": "Some of these results are doubtful; see the notes after them.", "structure": {"cell": {"a": 4.972, "c": 22.201}, "sites": [["K", "3a", 0, 0, 0], ["Li", "6c", 0, 0, 0.432], ["Cu", "9d", 0.5, 0, 0.5], ["As", "6c", 0, 0, 0.2508]], "relaxed_in": "r²SCAN", "starting_structure": "a calculated one, made by putting other elements into a structure from the Materials Project or the Crystallography Open Database and relaxing it with the learned potential PET-OMat"}, "values": {"refractive_index_at_long_wavelengths": 3.46, "electronic_permittivity": 12.1, "refractive_index_at_589_nm": 3.67, "refractive_index_at_589_nm_by_polarisation": {"across c": 3.56, "along c": 3.89}, "birefringence_at_long_wavelengths": 0.668, "birefringence_at_589_nm": 0.332, "abbe_number": null, "onset_of_direct_absorption_at_1_per_μm_eV": 0.89, "onset_above_band_gap_eV": 0.08, "onset_of_direct_absorption_at_10_per_μm_eV": 1.78, "direct_absorption_at_589_nm_per_μm": 65, "efficiency_of_an_ideal_solar_cell_0.5_μm_thick_by_direct_absorption_percent": 25.4}, "ground_state": {"method": "r²SCAN", "program": "dft", "energy_above_hull_meV_per_atom": 38, "magnetic_order": "none"}, "notes_on_the_results": {"notes": ["Every transition is moved up by 0.50 eV, which makes the least direct gap 0.89 eV, as in HSE06. The band gap in HSE06 is 0.82 eV, and without phonons nothing is absorbed between the two.", "The transition across r²SCAN's least direct gap, at the zone-boundary point k = (0, 0, 1.5), is allowed: its Kane energy 2|p|²/m is 3.57 eV, as a mean over polarisations (5.4 across c and 0.00 along c). That is summed over the 2 transitions within about 0.03 eV of the lowest.", "Some polarisation reaches 1 per μm at 0.89 eV, and at 1.97 eV all of them do, a spread of 1.09 eV. By axis, it is first reached at 0.89 eV across c and 1.97 eV along c.", "Up to 8 eV, the mean ε₂, smoothed by 0.1 eV, has peaks of 21 at 2.0 eV, 13 at 2.7 eV and 9.2 at 4.0 eV.", "Light of 589 nm lies above the direct gap, so the index there is the real part of a complex one, which we haven't tested and which can change fast with the wavelength. The mean index doesn't rise from 656 nm to 486, where it is 5.17 and 3.35, so it has no Abbe number.", "The mean indices, the absorption, its onsets and the efficiency are from n and k averaged over the three principal polarisations, whose permittivities are the eigenvalues of the complex tensor. The electronic permittivity is the mean of those eigenvalues in the static limit, and so needn't be the mean index squared. At 589 nm the three polarisations have indices of 3.56, 3.56 and 3.89, and coefficients 4πk/λ of 95, 95 and 4.3 per μm. Where the polarisations differ much, a real film or powder can be far from their mean, depending on its grains' size and orientation. Strong transitions at lower photon energies push at least one polarisation's ε₁ near or below zero there. Local fields and those transitions' lifetimes would move and weaken that resonance, so the values at this wavelength are only rough.", "Sunlight (AM1.5G) offers 53.5 mA/cm² above the band gap of 0.82 eV, of which a film 500 nm thick on a mirror, with no reflection at its front, absorbs 51.8 by direct transitions. With only the radiative loss of a perfect absorber with that gap, a film's efficiency would be 25.4%. That is as uncertain as the absorption near the edge.", "The shift exceeds the gap that it corrects, so the strength of the absorption near the edge is uncertain.", "Spin–orbit coupling, which is left out, narrows the band gap by 0.06 eV, and may move the onsets by as much.", "The remaining notes are on the crystal's structure and ground state.", "In r²SCAN, a gap as narrow as this crystal's is often half the real one, or less."]}, "run_times": {"this_property": ["HSE06 single point with band energies (8 atoms, 108 k-points, bands at 2 k-points): 16 s on 16 vCPUs (AMD EPYC 9R45).", "r²SCAN single point with independent-particle optics (8 atoms, 196 k-points, 83 bands, k·p interpolation between the k-points): 43 s on 4 vCPUs (Intel Xeon).", "r²SCAN single point with independent-particle optics (8 atoms, 196 k-points, 1 k-point for the optics, 11 empty bands): 10 s on 4 vCPUs (Intel Xeon).", "Together these used 7.8 vCPU-minutes."]}}